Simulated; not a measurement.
{"material": "amorphous In₄₁Sn₂₃Zn₂₂W₁₄ oxide", "nominal_atomic_percent": {"In": 15.1, "O": 63.17, "Sn": 8.47, "W": 5.16, "Zn": 8.1}, "how_its_cells_were_made": "The learned potential PET-MAD-S 1.6 cooled 6 melts of about 101 atoms (starting temperature 3300 to 4300 K) at 72 to 94 K/ps, with its pressure corrected to DFT's, to 45% of their starting temperature, and then to 300 K in a few ps. VASP, in r²SCAN+rVV10 without spin, then relaxed each glass's atoms and volume at 0 K. Springs kept the hot anions from pairing. So fast a quench leaves more disorder than a real glass has, and the composition may really crystallise or unmix.", "cell": "Number 5 of 6. One cell's values scatter about the glass's.", "atoms_in_the_cell": {"In": 14, "O": 62, "Sn": 9, "W": 5, "Zn": 8}, "structure": {"method": "A learned potential's quench, last relaxed in r²SCAN+rVV10 by our DFT code.", "cubic_cell_side_angstrom": 10.838, "positions_angstrom": {"In": [[3.37, 7.3, 4.33], [4.96, 8.43, 7.17], [0.19, 3.73, 6.62], [6.58, 9.83, 0.26], [8.41, 4.99, 0.79], [8.22, 1.66, 1.69], [2.55, 3.14, 9.53], [0.43, 5.97, 3.68], [2.9, 8.86, 1.5], [0.34, 3.53, 1.14], [4.63, 1.08, 1.88], [2.88, 5.82, 1.28], [9.43, 10.25, 8.18], [5.86, 2.96, 10.41]], "O": [[0.28, 1.63, 6.34], [5.73, 0.75, 3.61], [7.07, 5.17, 6.98], [7.12, 8.24, 7.25], [1.94, 7.16, 2.62], [4.42, 10.14, 0.64], [9.95, 4.91, 2.26], [6.88, 3.45, 1.43], [2.03, 10.34, 10.31], [4.25, 5.97, 2.95], [9.24, 3.04, 0.28], [2.88, 1.33, 8.12], [1.23, 2.04, 0.04], [1.65, 4.72, 10.7], [10.68, 9.17, 9.7], [1.1, 10.05, 7.59], [1.9, 5.85, 5.13], [9.65, 3.98, 8.19], [4.21, 3.06, 2.75], [2.38, 2.73, 5.14], [10.23, 4.64, 5.02], [6.53, 1.05, 0.71], [7.07, 5.1, 9.84], [4.48, 3.74, 8.93], [1.31, 6.85, 8.24], [9.5, 6.26, 10.09], [2.57, 10.83, 5.43], [4.97, 6.72, 8.82], [3.83, 9.16, 3.38], [3.63, 9.21, 8.67], [7.64, 9.53, 4.88], [4.0, 1.9, 10.71], [5.38, 10.28, 6.21], [9.67, 0.19, 1.28], [5.7, 0.01, 9.03], [8.19, 9.85, 9.79], [5.64, 2.31, 6.25], [2.68, 1.04, 2.74], [9.16, 8.36, 1.66], [9.97, 10.65, 3.84], [1.91, 4.35, 2.54], [9.72, 9.27, 6.34], [10.23, 1.08, 9.08], [9.28, 6.81, 7.08], [1.92, 7.54, 10.79], [6.59, 9.21, 2.33], [6.95, 7.74, 10.46], [4.46, 7.44, 0.62], [0.44, 2.44, 3.1], [3.15, 7.76, 6.44], [6.87, 6.11, 1.66], [4.41, 5.22, 6.34], [1.0, 9.77, 1.81], [8.26, 2.02, 3.78], [1.85, 4.17, 7.75], [8.26, 0.72, 6.9], [6.48, 4.33, 4.21], [10.63, 8.05, 3.87], [4.8, 4.89, 0.45], [5.45, 7.72, 5.03], [6.96, 2.51, 8.64], [8.09, 6.97, 4.54]], "Sn": [[3.83, 0.13, 9.68], [5.68, 9.64, 4.14], [8.48, 5.56, 8.36], [5.56, 3.97, 7.34], [5.57, 4.63, 2.47], [2.61, 5.9, 6.97], [0.24, 0.29, 10.72], [6.35, 0.81, 7.36], [1.74, 8.63, 9.07]], "W": [[8.39, 8.1, 5.99], [1.76, 0.66, 6.77], [2.28, 2.65, 3.4], [5.62, 6.52, 10.46], [10.33, 9.37, 2.7]], "Zn": [[6.33, 5.97, 5.22], [9.09, 8.24, 10.48], [7.55, 7.6, 2.69], [9.53, 3.41, 3.81], [8.9, 2.46, 9.16], [0.62, 6.14, 9.92], [6.29, 2.41, 4.39], [8.63, 0.44, 5.02]]}}, "density": {"method": "The volume that VASP's r²SCAN+rVV10 gave after the learned potential's quench.", "known_error": "It was 4% from the measured density (root mean square) in 45 oxide glasses and dense films.", "g_per_cm3": 6.66}, "thermal_conductivity": {"method": "Calculated by the harmonic theory of Allen and Feldman, in r²SCAN+rVV10 without spin, by our plane-wave PAW DFT code. That relaxed the cell's atoms again at its volume, to 0.003 eV/Å, and found its force constants by perturbation theory, at 500 eV and Γ. They were interpolated to 4×4×4 wavevectors, with the long-ranged forces of the Born charges. A mode's diffusivity sums its couplings to the others by the heat flux, and we gave that sum's delta function a Gaussian's standard deviation of 1 meV, which is four spacings of the lower half of the modes. The modes have Bose–Einstein statistics, and the structure is frozen at every temperature. Anharmonicity, the long free paths of sound waves, any electrons' heat and a film's interfaces are left out.", "known_error": "It usually reads low, and it failed its check on films. For about 55 bulk oxide glasses at room temperature, it gave a median 0.8 of the measured value, and 0.65 to 1.1 for eight in ten. About a quarter of those were measured as diffusivities, which we multiplied by our own heat capacities. For 19 oxide and nitride films the median was 0.8 too, but that range was 0.5 to 1.6, and it predicted the changes between one laboratory's films no better than assuming none. In–Zn and In–Ga–Zn oxides read 0.45 to 0.75, and no oxide of Hf or Zr could be checked. Other temperatures are nearly unchecked, and the cold values can be much lower still, as Si₃N₄'s was at 100 K.", "at_300_k_w_per_m_k": 0.675, "along_x_y_and_z_at_300_k_w_per_m_k": [0.656, 0.671, 0.696], "by_temperature_w_per_m_k": {"100 K": 0.392, "150 K": 0.509, "200 K": 0.586, "250 K": 0.638, "300 K": 0.675, "400 K": 0.719, "500 K": 0.743, "600 K": 0.757}}, "dielectric_response": {"method": "Perturbation theory in r²SCAN+rVV10 by our DFT code, on a shifted 2×2×2 mesh, with the ions' part from the harmonic modes at Γ. One soft mode can dominate that part in a cell.", "known_error": "These weren't themselves checked against measurements. In 356 oxide cells both constants were a median 2% above those of a method in VASP, whose static constant erred by about 25% against measured oxides. That one was 1.6 to 1.8 times too high for five of nine films with much La or Zr, and only 0.4 to 0.6 of the four highest measured constants, those of Nb₂O₅, SrTa₂O₆, LaLuO₃ and a bismuth borate.", "electronic_dielectric_constant": 4.24, "static_dielectric_constant": 13.9, "mean_born_charges_e": {"In": 3.41, "O": -2.05, "Sn": 4.0, "W": 5.09, "Zn": 2.24}}, "run_times": ["r²SCAN+rVV10 relaxation, perturbation theory with a field and Allen–Feldman sums in our DFT code (98 atoms): 709 s on 16 vCPUs (AMD EPYC)."]}